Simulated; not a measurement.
{"formula": "SrPd12Si6", "space_group": "R-3m", "property": "relaxed structure and formation energy", "method": {"name": "r²SCAN", "program": "dft", "known_error": "On alloys and other crystals with few anions or none in our tests, it missed measured formation enthalpies by 0.05 eV per atom and volumes by 1.5% on average. Its competing phases and elements may have used any of our builds. Put on one zero, their energies agreed within 0.13 meV per atom in nine of ten, but about one magnetic run in fifty ended in another state."}, "notes": ["A learned potential took the relaxation's first steps, and DFT finished it. No distortion of lower symmetry was looked for, except any that an order of spins or orbitals brings, so the crystal may be unstable against one.", "The hull is built from a list of measured and predicted phases of these elements, in the same method. Most of those were relaxed by a learned potential and then loosely by DFT, which in a few left the potential's cell as it was.", "In our tests the cohesive energies of 22 transition metals missed by 0.4 eV per atom on average, and a compound carries its elements' errors in proportion.", "The states at the Fermi level are averaged over about 0.1 eV.", "A label such as Pd1 counts that element's sites, in the structure's order.", "The formation energy is relative to fcc Sr (ferromagnetic in r²SCAN, unlike the real metal; the moments lower that metal by about 8 meV per Sr atom), fcc Pd (ferromagnetic in r²SCAN, unlike the real metal; the moments lower that metal by about 10 meV per Pd atom) and diamond Si.", "Our list of phases has no other structure of this formula, so none was compared."], "structure": {"cell": {"a": 11.237, "c": 8.409}, "sites": [["Sr", "3a", 0, 0, 0], ["Pd", "18g", 0.3731, 0, 0.5], ["Pd", "18h", 0.0897, 0.9103, 0.3544], ["Si", "18h", 0.1447, 0.8553, 0.6093]], "relaxed_in": "r²SCAN", "before_relaxation": {"source": "a calculated one from the Alexandria database", "space_group": "R-3m", "cell": {"a": 11.324, "c": 8.486}, "sites": [["Sr", "3a", 0, 0, 0], ["Pd", "18g", 0.3734, 0, 0.5], ["Pd", "18h", 0.0891, 0.9109, 0.3538], ["Si", "18h", 0.1449, 0.8551, 0.6086]]}}, "values": {"formation_energy_eV_per_atom": -0.679, "energy_above_hull_meV_per_atom": 31, "cohesive_energy_eV_per_atom": 4.84, "band_gap_eV": 0.0, "states_at_fermi_level_per_eV_per_atom": 0.42, "unenhanced_sommerfeld_coefficient_mJ_per_K2_per_mol_of_atoms": 0.98, "density_g_per_cm3": 8.31, "volume_Å3_per_atom": 16.13, "magnetic_order": "none", "dimensions_of_bonding": 3, "is_polar": false, "nearest_neighbours_Å": {"Pd–Si": 2.4, "Sr–Pd": 3.45}, "neighbours": {"Sr": "18 Pd (6 at 3.45 and 12 at 3.81 Å) and 6 Si at 3.70 Å [6 more Si at 4.33 Å]", "Pd1": "4 Si (2 at 2.40 and 2 at 2.43 Å), 7 Pd (3 at 2.85, 2 at 2.91 and 2 at 3.07 Å) and 2 Sr at 3.81 Å", "Pd2": "3 Si (1 at 2.40 and 2 at 2.48 Å), 9 Pd at 2.85 to 3.07 Å and 1 Sr at 3.45 Å [1 more Si at 3.15 Å]", "Si": "7 Pd (3 at 2.40, 2 at 2.43 and 2 at 2.48 Å), 2 Si at 3.36 Å and 1 Sr at 3.70 Å [1 more Pd at 3.15 Å]"}, "lowest_mixture_of_other_formulas": [{"formula": "Pd2Si", "space_group": "P-62m", "share_of_atoms": 0.632, "formation_energy_eV_per_atom": -0.683, "structure_is_from": "the Materials Project"}, {"formula": "SrPd5Si2", "space_group": "Immm", "share_of_atoms": 0.21, "formation_energy_eV_per_atom": -0.738, "structure_is_from": "Alexandria"}, {"formula": "SrPd3Si2", "space_group": "Imm2", "share_of_atoms": 0.158, "formation_energy_eV_per_atom": -0.782, "structure_is_by_analogy": true}], "energy_above_that_mixture_meV_per_atom": 31}, "notes_on_the_results": {"notes": ["The relaxed crystal is itself among the listed phases, one from Alexandria.", "No lower state came from starting with parallel spins."]}, "run_times": {"relaxation_and_ground_state": ["The learned potential PET-MAD, first guess at the structure, which DFT may not use (19 atoms): 15 s on 4 vCPUs (Intel Xeon).", "r²SCAN single point, 2 runs (19 atoms): 12 s (5×5×5 k-mesh, light settings) and 19 s (28 k-points, spin-polarised) on 4 vCPUs (AMD EPYC).", "r²SCAN single point, 3 runs (19 atoms): from 10 s (5×5×5 k-mesh, spin-polarised, light settings) to 15 s (7×7×7 k-mesh) on 16 vCPUs (AMD EPYC), summing to 35 s.", "r²SCAN relaxation (19 atoms, 175 k-points, 5 steps): 13 s on 16 vCPUs (AMD EPYC).", "r²SCAN single point with band energies (19 atoms, 180 k-points, bands at 94 k-points): 21 s on 16 vCPUs (AMD EPYC).", "Together these used 21 vCPU-minutes."]}}